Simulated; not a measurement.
{"formula": "Mg(SH)Cl", "space_group": "P6_3mc", "property": "band gap", "method": {"name": "HSE06, without phonons or spin–orbit coupling, but for the values that name the coupling", "program": "dft", "known_error": "In our tests on crystals other than halides to which it gave 4 to 6 eV, HSE06 missed 14 measured band gaps by 0.4 eV on average, nearly always too narrow, and 28 edges of absorption by as much, either way."}, "values": {"band_gap_eV": 4.82, "gap_type": "direct", "valence_top_at": "Γ", "conduction_bottom_at": "Γ", "least_direct_gap_eV": 4.82, "band_gap_with_spin_orbit_eV": 4.79}, "structure": {"cell": {"a": 3.81, "c": 11.8}, "sites": [["Mg", "2b", "1/3", "2/3", 0], ["H", "2a", 0, 0, 0.2132], ["S", "2a", 0, 0, 0.0996], ["Cl", "2b", "1/3", "2/3", 0.378]], "relaxed_in": "r²SCAN+rVV10", "starting_structure": "a calculated one, made by putting other elements into a structure from the Materials Project or the Crystallography Open Database and relaxing it with the learned potential PET-OMat"}, "ground_state": {"method": "r²SCAN+rVV10", "program": "dft", "energy_above_hull_meV_per_atom": 46, "band_gap_eV": 4.14, "magnetic_order": "none"}, "notes_on_the_results": {"notes": ["The gap with spin–orbit coupling is HSE06's, less the 0.03 eV that the coupling takes from the gap in r²SCAN on this structure.", "The remaining notes are on the crystal's structure and ground state.", "The crystal lies 46 meV per atom above another structure of this formula, one from our own calculations in space group Pmn2_1."]}, "run_times": {"this_property": ["HSE06 single point with band energies (8 atoms, 50 k-points, bands at 1 k-point): 13 s on 16 vCPUs (Intel Xeon).", "r²SCAN single point, 2 runs (8 atoms): 6 s (72 k-points) and 12 s (400 k-points) on 4 vCPUs (Intel Xeon).", "r²SCAN single point with band energies, 2 runs (8 atoms, 72 k-points): 7 s (bands at 3 k-points) and 12 s (bands at 63 k-points) on 4 vCPUs (Intel Xeon).", "r²SCAN+SOC single point with band energies (8 atoms, 72 k-points, with a search for the band edges over many further k-points): 23 s on 16 vCPUs (Intel Xeon).", "Together these used 12 vCPU-minutes.", "Of these, the runs added for a study of the band edges with spin–orbit coupling (methods run: r²SCAN, r²SCAN+SOC) used 8.6 vCPU-minutes.", "A calculation may also rest on runs that weren't added for it."]}}